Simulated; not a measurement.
{"formula": "Ca2Pt3O8", "space_group": "R-3m", "property": "lattice thermal conductivity", "of": {"temperature_K": 600}, "method": {"name": "the phonons' Boltzmann equation with three-phonon, four-phonon and isotope scattering, and wave-like tunnelling between branches, on forces from r²SCAN", "program": "The DFT code, phono3py 4.13 and FourPhonon 1.3, with our own scripts for the force constants", "known_error": "In our test of r²SCAN near 300 K on 44 crystals that are bonded in three dimensions, it lay typically 13% above single crystals' measured values and 50% above polycrystals', and one in ten was off by a factor of 2."}, "notes": ["The crystal is taken as perfectly ordered, and any mixing of its elements on one kind of site, as in a solid solution, would usually lower the conductivity, and greatly if their masses differ widely.", "The conductivity is a mean over directions, for the perfect lattice as it is at 0 K, whether or not that survives to this temperature.", "The force constants were fitted to the forces in 88 randomly displaced supercells, with Born charges found by perturbation theory with r²SCAN.", "The strongest bonds set the cubic forces' share, which says little of a loosely held atom.", "The carriers' medians are weighted by the heat that each mode carries, and that of the free path needn't be the product of the other two. These medians follow whichever modes still carry the heat, so more scattering can raise them.", "The carriers' speed along a direction is only its part that way, and the figures that name no direction are of the mean.", "Branches are counted from the lowest at each wavevector.", "The phonons' mesh has 729 wavevectors, and a listed mode's share of the heat is that of all its equivalent wavevectors together. The modes nearest Γ also stand for the longer waves that the mesh misses, so their shares, and those of the lowest frequencies, depend on the mesh.", "Tunnelling between branches is in the conductivity, and is left out of the shares of the heat and of the medians.", "The grains' walls are taken to scatter every phonon. The values by axis within one grain have the bulk crystal's tunnelling.", "An element's sites are numbered in the order in which the structure lists them.", "Wavevectors q are in the reciprocal axes of the conventional cell.", "The values leave out spin–orbit coupling.", "The remaining notes are on the crystal's structure and ground state.", "In our tests on compounds of Rh, Ir, Pd, Pt or Au with oxygen or a halogen, the gap in r²SCAN was typically 30 to 50% narrower than HSE06's, which may itself be too wide."], "caution": "The crystal's structure or ground state is in some doubt; see the notes after the results.", "values": {"conductivity_W_per_m_K": 12, "conductivity_by_axis_W_per_m_K": {"a": 14, "b": 14, "c": 6.8}, "isotopically_pure_conductivity_W_per_m_K": 12, "conductivity_in_100_nm_grains_W_per_m_K": 7.3, "conductivity_by_axis_within_one_100_nm_grain_W_per_m_K": {"a": 9.0, "b": 9.0, "c": 3.8}, "frequency_below_which_heat_is_carried_in_100_nm_grains_cm-1": {"50%": 86, "90%": 220}, "percent_of_heat_by_the_lowest_three_branches_in_100_nm_grains": 64, "lattice_thermal_diffusivity_mm2_per_s": 4.1, "isochoric_heat_capacity_MJ_per_m3_K": 2.89, "heat_carriers": {"median_free_path_nm": 47, "median_speed_km_per_s": 2.8, "median_lifetime_ps": 15, "percent_of_heat_capacity_that_carries_half_the_heat": 1.3}, "heat_carriers_along_the_best_direction": {"median_speed_km_per_s": 2.3, "median_lifetime_ps": 13, "percent_of_heat_capacity_that_carries_half_the_heat": 0.99}, "heat_carriers_along_the_worst_direction": {"median_speed_km_per_s": 2.0, "median_lifetime_ps": 26, "percent_of_heat_capacity_that_carries_half_the_heat": 0.37}, "frequency_below_which_heat_is_carried_cm-1": {"50%": 67, "90%": 172}, "percent_of_heat_by_frequency_cm-1": {"0 to 25": 7, "25 to 50": 30, "50 to 75": 21, "75 to 100": 16, "100 to 125": 7, "125 to 150": 6, "150 to 175": 5, "175 to 200": 2, "200 to 225": 2, "225 to 250": 1, "over 250": 4}, "percent_of_heat_by_branch": {"1": 20, "2": 29, "3": 27, "4": 4, "5": 3, "6": 4, "7 to 39": 13}, "modes_that_carry_the_most_heat": [{"branch": 3, "at": "q = (1/9, 0, 0)", "equivalent_wavevectors": 6, "frequency_cm-1": 39, "speed_km_per_s": 5.6, "lifetime_ps": 72, "percent_of_heat": 6.7}, {"branch": 2, "at": "q = (1/9, 0, 0)", "equivalent_wavevectors": 6, "frequency_cm-1": 20, "speed_km_per_s": 2.9, "lifetime_ps": 130, "percent_of_heat": 3.3}, {"branch": 2, "at": "q = (0, 1/9, 1/3)", "equivalent_wavevectors": 6, "frequency_cm-1": 27, "speed_km_per_s": 2.8, "lifetime_ps": 100, "percent_of_heat": 2.3}, {"branch": 2, "at": "q = (1/9, 0, 1/3)", "equivalent_wavevectors": 6, "frequency_cm-1": 28, "speed_km_per_s": 2.8, "lifetime_ps": 100, "percent_of_heat": 2.1}, {"branch": 3, "at": "q = (1/9, 1/9, 0)", "equivalent_wavevectors": 6, "frequency_cm-1": 66, "speed_km_per_s": 5.3, "lifetime_ps": 31, "percent_of_heat": 2.0}, {"branch": 3, "at": "q = (1/9, 0, 1/3)", "equivalent_wavevectors": 6, "frequency_cm-1": 46, "speed_km_per_s": 4.6, "lifetime_ps": 30, "percent_of_heat": 1.8}, {"branch": 3, "at": "q = (1/9, 1/9, 1/3)", "equivalent_wavevectors": 12, "frequency_cm-1": 70, "speed_km_per_s": 4.9, "lifetime_ps": 16, "percent_of_heat": 1.8}, {"branch": 3, "at": "q = (0, 1/9, 1/3)", "equivalent_wavevectors": 6, "frequency_cm-1": 48, "speed_km_per_s": 4.9, "lifetime_ps": 26, "percent_of_heat": 1.7}], "heat_capacity_weighted_anharmonic_linewidth_percent_of_frequency": 1.5, "cubic_forces_at_classical_thermal_displacements_percent_of_harmonic": 19, "four_phonon_percent_of_heat_carrying_phonons_scattering": 6, "tunnelling_percent_of_conductivity": 3}, "structure": {"cell": {"a": 6.223, "c": 15.366}, "sites": [["Ca", "6c", 0, 0, 0.3548], ["Pt", "9d", 0.5, 0, 0.5], ["O", "6c", 0, 0, 0.1045], ["O", "18h", 0.149, 0.851, 0.2377]], "relaxed_in": "r²SCAN", "starting_structure": "a measured one from the Crystallography Open Database"}, "ground_state": {"method": "r²SCAN", "program": "dft", "energy_above_hull_meV_per_atom": 0, "magnetic_order": "none"}, "notes_on_the_results": {"notes": ["The conductivity would be 7% higher without four-phonon scattering, and unchanged in the relaxation-time approximation.", "Our own correction for the longest sound waves, which phono3py's mesh samples poorly, gives 10% of the conductivity.", "Tunnelling isn't calculated again for the mean values without four-phonon scattering, with one isotope of each element and in grains, but is held at 0.35 W/(m K).", "By the fitted force constants, the lowest optical mode at Γ is 131 cm⁻¹, moving the atoms mostly perpendicular to c, with 88% of its kinetic energy on Pt and 12% on O (12% on O2); and the lowest mode of the waves that double the cell, at q = (0, 0, 3/2), is 54 cm⁻¹, moving the atoms mostly perpendicular to c, with 84% of its kinetic energy on Pt and 15% on O (10% on O2).", "A separate calculation of its harmonic spectrum, by frozen waves, found no imaginary mode at its own wavevectors.", "The remaining notes are on the crystal's structure and ground state.", "Learned potentials relaxed some other structures of this formula and put them higher, and DFT didn't calculate them, so one may still be lower."]}, "run_times": {"this_property": ["Drawing of randomly displaced supercells: 2 s on 4 vCPUs (AMD EPYC).", "r²SCAN single point, 80 runs: from 9 s (52 atoms, 9 k-points) to 43 s (65 atoms, 3×3×3 k-mesh) on 16 vCPUs (AMD EPYC), summing to 20 min.", "r²SCAN single point, 12 runs (39 atoms, 12 k-points): 23 to 71 s each on 4 vCPUs, summing to 6.0 min.", "r²SCAN DFPT permittivity and Born charges with their ground state (13 atoms, 108 k-points, further k-points of its own for the field's response): 18 s on 16 vCPUs (AMD EPYC).", "phono3py and FourPhonon, phonon Boltzmann transport with three-phonon scattering and randomly sampled four-phonon processes, after a fit of force constants to given forces (13 atoms, 729 three-phonon q-points): 3.8 min on 16 vCPUs (Intel Xeon).", "Together these used 6.9 vCPU-hours."]}}